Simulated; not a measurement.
{"series": "Sb in place of the X (X is the site's own atom), at the dangling bond that H127 leaves in a stack of SiO₂ on Si(110), and in stacks of the same bonding, by the channel's share of Ge", "what_changes": "the channel's share of Ge", "about": "These values are gathered from the members' own records, and the series may have further members that aren't given here. A pair of members is compared in the methods that have both. The methods disagree on it if two put it in opposite orders, each by more than any stated margin, and it's otherwise too close to tell if one is within that margin. Signs are counted likewise. A percentage is null where the mean size is within the margin. Agreement between methods doesn't show that they're right.", "quantities": [{"quantity": "the energy that passivation takes up, in eV, with atoms exchanged with their elements and the Fermi level at mid-gap in the material that each member names", "methods_and_checks": [{"for": ["0%: a dangling bond on Si, backed by three O, with Si"], "about": "Plane-wave PAW DFT, with waves that fade out about a cutoff of 510 eV and end at 561, the one k-point (¼, ¼, ¼) and 0.01 eV of Gaussian smearing. The meta-GGA r²SCAN and the screened hybrid HSE06 each relaxed all the atoms, at a fixed lattice. The learned potential PET-MAD proposed the forms. Each defect is in its lowest held charge, and a group such as OH is whole unless a note says otherwise. A layer's band edges are calculated apart, in the same functional on a k-mesh, and lined up by the potential at its inner atoms. They are the bulk material's, and lack a thin layer's confinement, though a monolayer's are those of the lone sheet. A crystal's have r²SCAN's shift from spin–orbit coupling, which nothing else has, and a glass's lie in the tails of its bands. Against 10 measured activation energies of H₂'s reaction with dangling bonds and of the H's loss, with zero-point terms, HSE06 was 0.35 eV off on average (16% of their size). That missed our marks, but beat predicting no change between like cases. The others' mean misses were: HISS 0.36 eV (17%), r²SCAN 0.39 eV (18%). At the Si and Ge of a channel, its barriers counted from H₂ in the gas were on average 0.33 eV too low (21%), and its energies to free an H atom 0.48 eV too high (18%). Some of the measured barriers count from H₂ dissolved in the oxide, which could move that first error by 0.1 eV (6%) either way. Those are all in Si, SiGe, SiC or SiO₂, and no other material's, passivant's or step's energy was checked. r²SCAN's anharmonic X–H stretches were on average 2.6% from 12 measured ones, some of them on free surfaces. That failed our check, as it did no better between like cases than predicting no change. Against 10 measured levels of dangling bonds at Si and SiC under SiO₂, HSE06 was 0.58 eV off on average (28% of the gap). That failed our check, as it did no better between like cases than predicting no change. On Si its +1/0 levels were on average 0.31 eV too low (28%), and its 0/−1 levels 0.13 eV too high (12%). On SiC those of a C adatom over a second-layer C, which may not be the measured centre, were 2.01 eV too high (62%). Against 46 measured levels of main-group defects in bulk crystals, placed in the middle of such stacks' channels, HSE06 gave a value for 43, and was 0.13 eV off on average (7% of the gap). That missed our marks, but beat predicting no change between like cases. Against 24 measured levels of transition metals placed likewise, HSE06 was 0.18 eV off on average (13% of the gap). That passed our check. Against 9 measured levels in insulators, which are less surely assigned, HSE06 gave a value for 7, and was 0.54 eV off on average (8% of the insulator's calculated gap), mostly too low. That missed our marks, but beat predicting no change between like cases. Against 36 measured valence offsets at insulators, HSE06 was 0.73 eV off on average (36% of their size), mostly too low. That missed our marks, but beat predicting no change between like cases. HSE06's isotropic hyperfine couplings were a median of 22% from 9 measured ones. That missed our marks, but beat predicting no change between like cases. For SiO₂ on Si(110), the HSE06 barrier for holes from Si into amorphous SiO₂, as a mean over its interfaces, is 0.91 eV (20%) under the median of 4 laboratories' measurements. For SiO₂ on Si(110), the HSE06 barrier for electrons from the valence edge of Si into amorphous SiO₂, as a mean over its interfaces, is 0.33 eV (8%) under the median of 2 laboratories' measurements."}, {"for": ["25%: a dangling bond on Si, backed by three O, with Si₀.₇₅Ge₀.₂₅"], "about": "Plane-wave PAW DFT, with waves that fade out about a cutoff of 510 eV and end at 561, the one k-point (¼, ¼, ¼) and 0.01 eV of Gaussian smearing. The meta-GGA r²SCAN and the screened hybrid HSE06 each relaxed all the atoms, at a fixed lattice. The learned potential PET-MAD proposed the forms. Each defect is in its lowest held charge, and a group such as OH is whole unless a note says otherwise. A layer's band edges are calculated apart, in the same functional on a k-mesh, and lined up by the potential at its inner atoms. They are the bulk material's, and lack a thin layer's confinement, though a monolayer's are those of the lone sheet. A crystal's have r²SCAN's shift from spin–orbit coupling, which nothing else has, and a glass's lie in the tails of its bands. Against 10 measured activation energies of H₂'s reaction with dangling bonds and of the H's loss, with zero-point terms, HSE06 was 0.35 eV off on average (16% of their size). That missed our marks, but beat predicting no change between like cases. The others' mean misses were: HISS 0.36 eV (17%), r²SCAN 0.39 eV (18%). At the Si and Ge of a channel, its barriers counted from H₂ in the gas were on average 0.33 eV too low (21%), and its energies to free an H atom 0.48 eV too high (18%). Some of the measured barriers count from H₂ dissolved in the oxide, which could move that first error by 0.1 eV (6%) either way. Those are all in Si, SiGe, SiC or SiO₂, and no other material's, passivant's or step's energy was checked. r²SCAN's anharmonic X–H stretches were on average 2.6% from 12 measured ones, some of them on free surfaces. That failed our check, as it did no better between like cases than predicting no change. Against 10 measured levels of dangling bonds at Si and SiC under SiO₂, HSE06 was 0.58 eV off on average (28% of the gap). That failed our check, as it did no better between like cases than predicting no change. On Si its +1/0 levels were on average 0.31 eV too low (28%), and its 0/−1 levels 0.13 eV too high (12%). On SiC those of a C adatom over a second-layer C, which may not be the measured centre, were 2.01 eV too high (62%). Against 46 measured levels of main-group defects in bulk crystals, placed in the middle of such stacks' channels, HSE06 gave a value for 43, and was 0.13 eV off on average (7% of the gap). That missed our marks, but beat predicting no change between like cases. Against 24 measured levels of transition metals placed likewise, HSE06 was 0.18 eV off on average (13% of the gap). That passed our check. Against 9 measured levels in insulators, which are less surely assigned, HSE06 gave a value for 7, and was 0.54 eV off on average (8% of the insulator's calculated gap), mostly too low. That missed our marks, but beat predicting no change between like cases. Against 36 measured valence offsets at insulators, HSE06 was 0.73 eV off on average (36% of their size), mostly too low. That missed our marks, but beat predicting no change between like cases. HSE06's isotropic hyperfine couplings were a median of 22% from 9 measured ones. That missed our marks, but beat predicting no change between like cases."}], "members": [{"member": "0%: a dangling bond on Si, backed by three O, with Si", "note": "At mid-gap HSE06 has the charge +1 when bare, and 0 with the passivant.", "HSE06": 1.93, "HISS": 2.23, "r²SCAN": 1.79}, {"member": "25%: a dangling bond on Si, backed by three O, with Si₀.₇₅Ge₀.₂₅", "note": "At mid-gap HSE06 has the charge +1 when bare, and 0 with the passivant. Bare: In r²SCAN the search found a lower electronic state for charge −1, whose energy is given without a relaxation of its own.", "HSE06": 1.77, "HISS": 2.05, "r²SCAN": 1.65}], "agreement": {"margin": 0.05, "all methods": {"on_each_member's_sign": {"agree": 2, "disagree": 0}, "on_each_pair's_order": {"agree": 1, "disagree": 0}}, "HISS against HSE06": {"on_each_member's_sign": {"agree": 2, "disagree": 0}, "on_each_pair's_order": {"agree": 1, "disagree": 0}, "mean_difference": 0.29, "mean_absolute_difference_as_percent_of_the_mean_size": 15.7, "mean_absolute_difference_in_changes_between_members_as_percent_of_their_mean_size": 12.5}, "r²SCAN against HSE06": {"on_each_member's_sign": {"agree": 2, "disagree": 0}, "on_each_pair's_order": {"agree": 1, "disagree": 0}, "mean_difference": -0.13, "mean_absolute_difference_as_percent_of_the_mean_size": 7.0, "mean_absolute_difference_in_changes_between_members_as_percent_of_their_mean_size": 12.5}}}]}